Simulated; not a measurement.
{"formula": "Mg3PdCu2In3", "space_group": "P-62m", "property": "orbital make-up of the electronic states", "method": {"name": "r²SCAN, with Löwdin's projections of the states", "program": "our DFT code", "known_error": "In our tests on 61 crystals, our DFT code and VASP agreed within 0.05 eV on a centre and 1 point on a share nine times in ten, but another choice of orbitals often changes a share by 10 to 60% of itself, and typically moves a centre by 0.1 eV, or by 0.3 for an early metal's d and 0.7 for a metal's p."}, "notes": ["Our DFT code projects the states on free atoms' orbitals, made orthogonal by Löwdin's method, and our own script averages over energy, so counts and shares are approximate.", "A shell's centre is the mean energy of the middle 80% of its filled states, over all its element's atoms, and its marks are the means around their 10% and 90% points. Its count includes its share of the bonds, so a formally empty shell has one too.", "Energies are from the Fermi level, and states are counted down to −12 eV, or −17 for In 5s and In 5p. A shell may have gaps between its marks, so its centre is a mean and needn't be a level. Weight in a distant band can pull a mark far out, and the centre too.", "Densities of states are of both spins, and are converged to about 5%, except beside narrow peaks and in dips. Those at the Fermi level are averaged over about 0.1 eV, so beside a steep edge they take in its tail.", "The rest of the states lies in shells that aren't named, such as most elements' outer s, or in no orbital, as between the atoms. Most metals' empty p shells aren't projected on, so their neighbours' counts and shares take in part of that weight.", "These states are calculated without spin–orbit coupling, which would split In 5p."], "structure": {"cell": {"a": 7.681, "c": 3.201}, "sites": [["Mg", "3f", 0.279, 0, 0], ["Pd", "1b", 0, 0, 0.5], ["Cu", "2c", "1/3", "2/3", 0], ["In", "3g", 0.6202, 0, 0.5]], "relaxed_in": "r²SCAN", "starting_structure": "a calculated one from the Alexandria database"}, "values": {"filled_shells": {"Pd 4d": {"electrons_per_atom": 9.6, "centre_eV": -3.53, "lower_mark_eV": -4.5, "upper_mark_eV": -2.5}, "Cu 3d": {"electrons_per_atom": 9.8, "centre_eV": -3.21, "lower_mark_eV": -3.8, "upper_mark_eV": -2.5}, "In 5s": {"electrons_per_atom": 1.4, "centre_eV": -5.71, "lower_mark_eV": -8.6, "upper_mark_eV": -1.3}, "In 5p": {"electrons_per_atom": 2.8, "centre_eV": -3.24, "lower_mark_eV": -6.7, "upper_mark_eV": -0.7}}, "states_at_the_fermi_level_per_eV_per_atom": 0.32, "mean_states_per_eV_per_atom_in_ranges_from_the_fermi_level": {"−1.5 to 0 eV": 0.33, "−0.3 to 0 eV": 0.28, "0 to 0.3 eV": 0.3, "0 to 1.5 eV": 0.3}, "shares_at_the_fermi_level_percent": {"In 5p": 45, "In 5s": 14, "Cu 3d": 7, "Pd 4d": 5, "the rest": 30}, "states_at_the_fermi_level_per_eV_per_atom_of_its_element": {"Pd 4d": 0.14, "Cu 3d": 0.095, "In 5s": 0.13, "In 5p": 0.43}}, "ground_state": {"method": "r²SCAN", "program": "our DFT code", "energy_above_hull_meV_per_atom": 65, "magnetic_order": "none"}, "notes_on_the_results": {"notes": ["Within 1.5 eV of the Fermi level the density of states, per eV and atom and averaged over about 0.1 eV, is highest (0.46) at −1.45 eV. Within 1.5 eV of the Fermi level it is lowest (0.23) at −0.25 eV."]}, "run_times": {"this_property": ["Our DFT code, r²SCAN single point with density of states (9 atoms, 396 k-points, 2,000-point k-mesh for the density of states): 25 s on 16 vCPUs (AMD EPYC)."]}}